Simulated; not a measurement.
{"material": "amorphous SiO₂/largely crystalline HfO₂ with an oxide layer of 50% P and 50% V, at 10.9×10¹⁴ cations/cm²", "family": "thinner and thicker dipole layers between amorphous silica and largely crystalline hafnia", "design": {"dopant": "P", "codopant": "V", "share": 50, "cations": 12}, "added_cations_1e14_per_cm2": {"P": 5.44, "V": 5.44}, "method": "Learned potentials made this structure. NEP89 quenched the two films, and PET-MAD relaxed them, and then, with every mass set to 25 u, melted the middle of the stack at 5000 K, held it at 3200 K for 4.5 ps, cooled it to 1400 K in 9 ps and then to 100 K, and relaxed it. r²SCAN at 500 eV (PAW, Γ point, dipole correction) then relaxed it for up to 12 steps, towards 0.12 eV/Å. Atoms tagged 0 stayed where the potentials put them, and those tagged 2 moved as one body. The undoped stacks' and crystalline oxides' values were calculated beforehand in the DFT code, with the same PAW files. A threshold shift is the vacuum step of a blank, which is the same stack with a layer of HfO₂, less this stack's. In trials with P alone, at eight cations a cell, no chain of bonds joined the silica to the hafnia in 3 of 16 cells. The shift of such a cell is that of two separate faces with the oxide between them, and not of a bonded gate stack. The blank's layer has as many cations as this one. What HSE06 adds to the blank is taken from a blank with eight. No cell was tested for whether bonds still join the silica to the hafnia.", "check_against_measurements": "At this dose the method failed its check. With La, Al and Y, mean shifts from the blank were 0.37 V off, where predicting no shift gives 0.29, though the three came out in the measured order. From the stack with no layer, which wasn't the check's zero, they were 0.20 V off. The measured values were interpolated or scaled from other doses, and the other elements and quantities are unchecked at this one. No measured shift was compared for P. No measured shift was compared for V.", "limits": "There is no silicon channel, gate metal or fixed charge, and the layer was put at the interface by hand. The potentials have no explicit long-range electrostatics. PET-MAD's energies favour large dipoles more than r²SCAN's do, so it probably exaggerates differences between layers. The slab's free faces can set its gap. The melt's height is fixed by an assumed volume for each oxide, which the added thickness mostly repeats.", "note": "This is one small glass. Its step scatters from glass to glass by 0.6 to 1.2 V, depending on the layer, so only the mean of many is a prediction. A state's shares are as the DFT code divides it among the atoms, and another division would give other shares.", "zero_of_the_shifts": "The blank only adds HfO₂ to HfO₂, which should shift nothing, yet its vacuum step lies 0.41 ± 0.05 V from that of the stack with no layer, for an unknown cause. So the zero of these shifts is unsure by about that much, and those from the blank were mostly more negative than the measured ones.", "r2SCAN": {"vacuum_step_hafnia_less_silica_eV": -2.612, "slab_gap_eV": 1.61, "highest_filled_state_shares": {"O": 0.97, "Si": 0.03, "Hf": 0.0, "V": 0.0, "P": 0.0}, "lowest_empty_state_shares": {"O": 0.25, "Si": 0.0, "Hf": 0.0, "V": 0.74, "P": 0.01}, "threshold_shift_V": 0.766, "largest_force_left_eV_per_angstrom": 0.086, "dopants": {"P": {"effective_coordination_number": 3.87, "oxygen_bond_angstrom": 1.533, "share_of_its_oxygens_on_Si": 0.0, "share_of_its_oxygens_on_Hf": 0.5}, "V": {"effective_coordination_number": 3.74, "oxygen_bond_angstrom": 1.722, "share_of_its_oxygens_on_Si": 0.04, "share_of_its_oxygens_on_Hf": 0.42}}, "Si_O_Si_bridges": 47, "oxygens_on_one_Si": 2, "O_O_bonds": 0}, "structure_from_the_learned_potentials": {"cell_angstrom": [10.5, 10.5, 32.0], "elements": "O O Si O O O O Si Si O O Si O O O Si O O Si Si Si O O Si O O O Si O O Si Si O O O O O Si Si O O O Si Si O O Si O O Si O O O O O O O O O Si O Si Si O O O O Si Si O O Si O Hf O Hf O Hf Hf O O Hf Hf O O O O Hf O O O O O O O Hf O Hf O Hf O Hf O O Hf O O Hf O O O Hf O Hf O O O O O Hf O O O Hf O O O O Hf Hf O Hf Hf Hf O O O Hf O O O O O Hf O V O O O O O P O P V P O O O O O O O V O O O O O O V O O O V O O P O O O P V P O O", "tags": "011101000101001110010010000011001100010010101110111010100001101011110111112211121121222211222112111112122111222222221111121112121221121222211222111111111111111111111111111111111111111111", "positions_angstrom": [[2.293, 9.936, 7.198], [7.668, 0.599, 10.198], [5.404, 7.478, 12.136], [2.941, 5.301, 10.862], [10.026, 10.475, 7.403], [0.478, 6.107, 15.403], [7.614, 9.796, 6.094], [3.198, 8.731, 6.603], [0.568, 2.601, 8.671], [3.961, 1.13, 12.423], [9.346, 1.275, 5.306], [3.906, 10.233, 11.586], [1.461, 1.271, 8.678], [9.196, 4.045, 5.437], [5.97, 2.768, 11.652], [6.863, 6.277, 9.727], [6.799, 7.343, 12.976], [6.15, 9.936, 8.25], [1.002, 10.329, 8.097], [7.246, 3.756, 11.638], [3.392, 6.002, 7.48], [3.493, 7.612, 7.756], [7.292, 4.708, 12.952], [0.441, 7.893, 5.803], [5.853, 1.203, 6.288], [0.282, 7.858, 7.445], [1.754, 5.787, 7.546], [6.083, 5.442, 6.745], [8.24, 7.174, 9.939], [4.876, 0.123, 10.31], [0.398, 6.431, 8.255], [9.341, 2.633, 6.227], [7.145, 4.778, 10.34], [3.691, 2.849, 10.389], [2.081, 8.043, 5.531], [0.166, 2.857, 7.129], [4.703, 9.292, 6.122], [2.999, 4.145, 9.721], [6.062, 10.117, 6.633], [10.09, 9.16, 5.222], [3.867, 3.768, 12.829], [6.029, 2.026, 8.749], [3.329, 5.244, 12.436], [9.2, 10.286, 5.998], [0.835, 9.411, 9.394], [1.472, 3.775, 9.3], [0.697, 9.766, 10.958], [9.614, 5.577, 7.659], [10.203, 0.554, 11.237], [4.388, 2.585, 11.858], [9.684, 2.344, 9.45], [6.267, 6.156, 8.188], [4.379, 6.403, 12.775], [4.55, 5.86, 6.278], [2.276, 9.914, 11.446], [10.116, 6.56, 5.291], [7.469, 5.895, 5.972], [5.995, 3.833, 6.749], [8.076, 2.392, 7.206], [6.192, 0.548, 9.452], [4.664, 8.932, 12.224], [9.087, 5.544, 6.083], [8.989, 1.5, 10.643], [3.85, 4.76, 8.449], [10.316, 8.495, 11.489], [9.169, 6.37, 12.251], [5.712, 7.056, 10.588], [9.598, 7.154, 10.888], [6.465, 2.39, 7.231], [8.487, 2.702, 11.62], [0.235, 6.516, 9.857], [7.919, 6.172, 13.312], [0.678, 10.306, 17.963], [8.132, 0.991, 22.669], [4.64, 0.568, 24.769], [8.132, 1.829, 26.348], [6.703, 8.312, 19.433], [1.13, 5.98, 22.45], [3.017, 3.357, 21.482], [6.378, 2.98, 26.776], [6.566, 4.628, 23.051], [6.495, 8.712, 21.564], [9.878, 4.415, 25.245], [9.912, 1.906, 22.99], [4.64, 5.817, 24.763], [9.885, 0.539, 26.722], [1.129, 0.573, 24.764], [4.634, 7.077, 26.345], [1.407, 3.518, 15.972], [6.432, 7.165, 22.956], [9.888, 8.23, 26.775], [8.136, 8.545, 24.961], [4.637, 8.544, 24.956], [6.352, 9.954, 23.177], [6.052, 3.808, 19.193], [4.633, 1.829, 26.348], [4.664, 4.67, 21.326], [4.671, 6.131, 22.651], [5.886, 6.112, 17.738], [6.357, 3.39, 21.368], [3.854, 10.227, 15.309], [1.13, 1.83, 26.346], [9.681, 4.242, 16.921], [1.129, 3.297, 24.955], [1.132, 7.08, 26.341], [2.842, 7.121, 22.688], [8.013, 10.135, 21.206], [9.982, 2.123, 20.032], [6.389, 0.539, 26.719], [4.632, 3.291, 24.953], [2.882, 5.788, 26.707], [9.885, 9.667, 25.248], [8.128, 5.823, 24.764], [2.881, 4.41, 25.242], [8.13, 3.296, 24.957], [1.124, 5.82, 24.761], [2.643, 7.201, 19.678], [2.664, 4.624, 23.066], [2.795, 9.917, 22.899], [9.371, 6.237, 16.578], [4.816, 7.484, 21.154], [2.882, 8.227, 26.773], [2.904, 1.958, 22.947], [4.628, 0.775, 22.619], [9.921, 5.047, 23.168], [6.383, 5.788, 26.721], [0.72, 8.113, 21.66], [6.382, 8.229, 26.778], [3.118, 8.606, 21.233], [6.388, 9.663, 25.25], [8.14, 0.572, 24.766], [1.086, 0.965, 22.643], [8.156, 6.01, 22.681], [6.381, 4.414, 25.247], [4.637, 2.193, 21.055], [9.88, 2.981, 26.775], [2.882, 0.538, 26.715], [8.134, 7.077, 26.349], [2.881, 2.979, 26.773], [8.07, 7.978, 17.12], [9.893, 9.833, 23.118], [1.135, 8.547, 24.951], [9.879, 5.789, 26.717], [2.886, 9.663, 25.248], [1.927, 5.061, 20.652], [5.161, 4.588, 18.091], [6.355, 1.976, 22.855], [3.53, 4.953, 18.727], [5.713, 2.065, 14.644], [8.681, 10.373, 16.643], [8.516, 7.892, 21.896], [0.276, 3.177, 16.947], [0.034, 7.917, 17.079], [9.033, 5.375, 19.94], [6.548, 7.806, 17.885], [8.709, 1.345, 16.977], [8.309, 6.238, 14.889], [0.716, 2.656, 18.287], [9.939, 6.099, 20.927], [5.38, 3.541, 16.66], [5.469, 8.838, 17.067], [9.626, 4.024, 19.682], [2.286, 9.947, 19.861], [9.812, 9.11, 21.497], [2.884, 9.028, 17.563], [3.019, 0.841, 17.849], [8.681, 6.076, 18.65], [10.493, 0.206, 20.908], [10.221, 4.09, 13.848], [5.474, 1.059, 17.028], [4.223, 10.186, 16.815], [9.982, 1.926, 16.262], [4.774, 9.912, 21.157], [7.7, 5.178, 20.8], [0.97, 4.734, 14.561], [2.041, 5.436, 13.37], [7.545, 2.21, 16.395], [5.948, 2.173, 16.07], [8.159, 2.371, 21.057], [1.278, 2.379, 21.026], [9.526, 8.808, 19.372], [2.173, 10.15, 18.362], [9.722, 9.15, 17.792], [2.236, 5.804, 19.265], [8.762, 1.511, 18.475], [1.156, 5.664, 18.273]]}, "structure_after_r2SCAN": {"cell_angstrom": [10.5, 10.5, 32.0], "elements": "O O Si O O O O Si Si O O Si O O O Si O O Si Si Si O O Si O O O Si O O Si Si O O O O O Si Si O O O Si Si O O Si O O Si O O O O O O O O O Si O Si Si O O O O Si Si O O Si O Hf O Hf O Hf Hf O O Hf Hf O O O O Hf O O O O O O O Hf O Hf O Hf O Hf O O Hf O O Hf O O O Hf O Hf O O O O O Hf O O O Hf O O O O Hf Hf O Hf Hf Hf O O O Hf O O O O O Hf O V O O O O O P O P V P O O O O O O O V O O O O O O V O O O V O O P O O O P V P O O", "tags": "011101000101001110010010000011001100010010101110111010100001101011110111112211121121222211222112111112122111222222221111121112121221121222211222111111111111111111111111111111111111111111", "positions_angstrom": [[2.293, 9.936, 7.198], [7.648, 0.607, 10.207], [5.332, 7.504, 12.061], [2.875, 5.334, 10.841], [10.026, 10.475, 7.403], [0.29, 6.267, 15.31], [7.614, 9.796, 6.094], [3.198, 8.731, 6.603], [0.568, 2.601, 8.671], [3.933, 1.158, 12.387], [9.346, 1.275, 5.306], [3.865, 10.267, 11.547], [1.461, 1.271, 8.678], [9.196, 4.045, 5.437], [5.927, 2.82, 11.636], [6.844, 6.299, 9.709], [6.733, 7.407, 12.877], [6.15, 9.936, 8.25], [1.002, 10.329, 8.097], [7.215, 3.788, 11.614], [3.392, 6.002, 7.48], [3.493, 7.612, 7.756], [7.23, 4.755, 12.922], [0.441, 7.893, 5.803], [5.853, 1.203, 6.288], [0.282, 7.858, 7.445], [1.754, 5.787, 7.546], [6.083, 5.442, 6.745], [8.201, 7.22, 9.921], [4.851, 0.145, 10.287], [0.398, 6.431, 8.255], [9.341, 2.633, 6.227], [7.147, 4.806, 10.323], [3.665, 2.873, 10.37], [2.081, 8.043, 5.531], [0.166, 2.857, 7.129], [4.703, 9.292, 6.122], [2.971, 4.166, 9.707], [6.062, 10.117, 6.633], [10.09, 9.16, 5.222], [3.773, 3.798, 12.788], [6.029, 2.026, 8.749], [3.26, 5.279, 12.413], [9.2, 10.286, 5.998], [0.823, 9.418, 9.396], [1.449, 3.789, 9.297], [0.664, 9.79, 10.95], [9.614, 5.577, 7.659], [10.17, 0.572, 11.244], [4.349, 2.622, 11.839], [9.682, 2.349, 9.454], [6.267, 6.156, 8.188], [4.328, 6.429, 12.74], [4.55, 5.86, 6.278], [2.238, 9.952, 11.441], [10.116, 6.56, 5.291], [7.469, 5.895, 5.972], [5.995, 3.833, 6.749], [8.076, 2.392, 7.206], [6.182, 0.552, 9.443], [4.603, 8.954, 12.177], [9.087, 5.544, 6.083], [8.962, 1.52, 10.638], [3.85, 4.76, 8.449], [10.284, 8.518, 11.477], [9.117, 6.415, 12.218], [5.647, 7.054, 10.53], [9.564, 7.188, 10.856], [6.465, 2.39, 7.231], [8.447, 2.724, 11.611], [0.207, 6.529, 9.856], [7.833, 6.239, 13.221], [0.085, 10.701, 17.612], [7.405, 1.522, 22.349], [3.987, 1.175, 24.468], [7.479, 2.437, 26.047], [6.143, 8.714, 19.132], [0.483, 6.533, 22.157], [2.378, 3.89, 21.22], [5.725, 3.588, 26.476], [5.886, 5.225, 22.763], [5.88, 9.247, 21.216], [9.225, 5.022, 24.945], [9.254, 2.421, 22.278], [3.987, 6.425, 24.463], [9.232, 1.146, 26.421], [0.476, 1.18, 24.464], [3.981, 7.684, 26.044], [0.981, 3.654, 15.934], [5.79, 7.749, 22.644], [9.235, 8.838, 26.474], [7.483, 9.153, 24.661], [3.984, 9.152, 24.656], [5.742, 10.531, 22.851], [5.332, 4.307, 18.917], [3.98, 2.437, 26.047], [3.994, 5.226, 21.017], [4.045, 6.684, 22.339], [5.257, 6.523, 17.418], [5.673, 3.939, 21.093], [3.381, 10.579, 14.937], [0.477, 2.437, 26.046], [9.254, 4.516, 16.799], [0.476, 3.904, 24.654], [0.478, 7.688, 26.041], [2.223, 7.666, 22.357], [7.436, 10.682, 20.88], [9.326, 2.567, 19.968], [5.736, 1.146, 26.419], [3.979, 3.899, 24.652], [2.229, 6.395, 26.406], [9.232, 10.274, 24.948], [7.475, 6.43, 24.464], [2.228, 5.018, 24.942], [7.477, 3.903, 24.656], [0.471, 6.428, 24.461], [2.014, 7.681, 19.368], [2.013, 5.186, 22.782], [2.13, 10.473, 22.553], [9.157, 6.513, 16.467], [4.201, 8.009, 20.817], [2.229, 8.835, 26.472], [2.296, 2.516, 22.725], [3.993, 1.328, 22.316], [9.268, 5.594, 22.885], [5.73, 6.395, 26.42], [0.086, 8.59, 21.445], [5.729, 8.836, 26.478], [2.514, 9.12, 20.888], [5.735, 10.27, 24.95], [7.487, 1.179, 24.466], [0.541, 1.459, 22.343], [7.508, 6.574, 22.383], [5.728, 5.022, 24.947], [3.978, 2.718, 20.767], [9.227, 3.589, 26.474], [2.229, 1.146, 26.415], [7.481, 7.685, 26.048], [2.228, 3.586, 26.472], [7.539, 8.329, 16.856], [9.262, 10.411, 22.825], [0.482, 9.154, 24.65], [9.226, 6.396, 26.416], [2.232, 10.27, 24.947], [1.275, 5.558, 20.349], [4.485, 5.039, 17.758], [5.657, 2.563, 22.621], [2.828, 5.435, 18.368], [5.396, 2.406, 14.443], [7.969, 10.77, 16.52], [7.884, 8.427, 21.604], [-0.217, 3.402, 16.849], [-0.483, 8.38, 16.73], [8.438, 5.811, 19.705], [6.019, 8.192, 17.572], [8.105, 1.73, 16.896], [8.144, 6.398, 14.805], [0.156, 2.929, 18.223], [9.308, 6.631, 20.649], [4.754, 3.925, 16.38], [4.944, 9.238, 16.755], [9.084, 4.466, 19.564], [1.74, 10.384, 19.454], [9.22, 9.632, 21.215], [2.286, 9.425, 17.164], [2.412, 1.239, 17.406], [8.101, 6.416, 18.37], [10.012, 0.576, 20.562], [10.062, 4.277, 13.692], [4.857, 1.453, 16.788], [3.673, 10.544, 16.459], [9.403, 2.218, 16.16], [4.154, 10.444, 20.864], [7.085, 5.656, 20.533], [0.779, 4.884, 14.483], [2.003, 5.492, 13.398], [6.956, 2.666, 16.407], [5.423, 2.56, 15.88], [7.349, 2.87, 20.737], [0.748, 2.806, 20.761], [8.979, 9.185, 19.081], [1.587, 10.565, 17.955], [9.142, 9.542, 17.497], [1.583, 6.292, 18.965], [8.198, 1.863, 18.388], [0.447, 6.19, 18.026]]}, "run_times": ["melt and quench of 2 cells with the learned potential PET-MAD, 64 runs (186 atoms): 2,482 to 6,458 s each on 4 vCPUs (AMD EPYC, Intel Xeon).", "r²SCAN relaxation, 127 runs (186 atoms): 178 to 1,046 s each on 16 vCPUs (AMD EPYC, Intel Xeon).", "HSE06 single point, 4 runs (186 atoms): 775 to 1,343 s each on 16 vCPUs (AMD EPYC, Intel Xeon)."]}